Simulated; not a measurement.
{"formula": "SrCaGe4", "space_group": "Immm", "property": "plasma frequency and Fermi velocity", "method": {"name": "r²SCAN", "program": "The DFT code and BoltzTraP2 26.3.1", "known_error": "In our tests on 28 metals, its plasma frequencies missed the measured ones by 13% in the median and were mostly too high, most of all in the magnets Fe and FeSn, at 1.7 and 2.6 times the measured."}, "notes": ["BoltzTraP2 interpolated the bands from 1781 irreducible k-points. The sums over the Fermi surface are at 300 K, without spin–orbit coupling. The plasma frequency is Drude's, unscreened. All electrons are taken to have one mean free path λ, which isn't calculated. Correlations that make electrons heavier are left out."], "values": {"plasma_frequency_eV": 5.25, "rms_fermi_velocity_1e5_m_per_s": 9.12, "resistivity_times_mean_free_path_1e-16_ohm_m2": 16.9, "lowest_plasma_frequency_eV": 3.67, "highest_plasma_frequency_eV": 6.77, "resistivity_times_mean_free_path_along_best_axis_1e-16_ohm_m2": 11.3, "resistivity_times_mean_free_path_along_worst_axis_1e-16_ohm_m2": 29.1}, "structure": {"cell": {"a": 4.02, "b": 8.298, "c": 8.847}, "sites": [["Sr", "2a", 0, 0, 0], ["Ca", "2c", 0.5, 0.5, 0], ["Ge", "8l", 0, 0.3392, 0.2413]], "relaxed_in": "r²SCAN", "starting_structure": "a calculated one from the Alexandria database"}, "ground_state": {"method": "r²SCAN", "program": "dft", "energy_above_hull_meV_per_atom": 108, "magnetic_order": "none"}, "notes_on_the_results": {"notes": ["The plasma frequency is 6.77 eV along b, 4.84 along a and 3.67 along c, with a root mean square of 5.25. On their own k-mesh, these sums have 0.31 states per eV and atom at the Fermi level.", "The resistivity times λ is 11.3 × 10⁻¹⁶ Ω m² along b, 18.1 along a and 29.1 along c, with a harmonic mean of 16.9."]}, "run_times": {"this_property": ["r²SCAN single point with band energies (6 atoms, 320 k-points, bands at 106 k-points): 17 s on 4 vCPUs (AMD EPYC).", "r²SCAN single point with band energies, 6 runs (6 atoms, 320 k-points): from 8 s (bands at 320 k-points) to 16 s (bands at 1,781 k-points) on 16 vCPUs (AMD EPYC), summing to 64 s.", "BoltzTraP2, band interpolation and Boltzmann transport, 4 runs (6 atoms, 4 bands): from 9 s (106 irreducible k-points) to 23 s (1,781 irreducible k-points) on 4 vCPUs (AMD EPYC), summing to 50 s.", "Together these used 22 vCPU-minutes."]}}